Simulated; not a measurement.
{"formula": "TlHgCl3", "space_group": "Pnma", "property": "an insulator's gap by self-consistent GW, with excitons in the screening", "method": {"name": "QSGW with the vertex, starting from the crystal as relaxed in r²SCAN+rVV10", "program": "VASP 6.6.1; our DFT code", "as_run": ["QSGW with the vertex, by VASP on top of our DFT code's G₀W₀, on the structure that r²SCAN+rVV10 relaxed in our DFT code, without spin–orbit coupling or phonons. Starting from HSE06, the levels and orbitals are iterated in both G and the screening, first plainly and then with the attraction between electrons and holes in the screening."], "by_quantity": ["band gap, least direct gap: QSGW with the vertex"], "in_general": "Quasiparticle self-consistent GW, with a vertex that adds the attraction between electrons and holes to its screening, and so removes most of plain QSGW's excess. A like method missed measured gaps by 0.3 eV on average over 101 crystals (Großmann and colleagues, 2025). Spin–orbit coupling and phonons, which both narrow gaps, are left out. Our DFT code calculates the first step and VASP the further cycles. Our own scripts extrapolate the first step in plane waves and k-points, add the cycles' change, corrected for their coarse mesh, and interpolate onto denser bands.", "caveats": ["The vertex's step is from 3 k-points, with 92 filled bands and 36 empty ones. The numerical error is about ±0.30 eV, its largest part from the vertex's bands and cycles."]}, "notes": ["QSGW with the vertex, by VASP on top of our DFT code's G₀W₀, on the structure that r²SCAN+rVV10 relaxed in our DFT code, without spin–orbit coupling or phonons. Starting from HSE06, the levels and orbitals are iterated in both G and the screening, first plainly and then with the attraction between electrons and holes in the screening.", "The attraction between electrons and holes makes the electrons screen more strongly, and that is what narrows the gap."], "values": {"band_gap_by_QSGW_with_the_vertex_in_eV": 4.78, "least_direct_gap_by_QSGW_with_the_vertex_in_eV": 4.78}, "structure": {"cell": {"a": 8.911, "b": 4.275, "c": 14.072}, "sites": [["Tl", "4c", 0.0601, 0.25, 0.1704], ["Hg", "4c", 0.3268, 0.25, 0.95], ["Cl", "4c", 0.2201, 0.25, 0.7909], ["Cl", "4c", 0.3441, 0.25, 0.5134], ["Cl", "4c", 0.4594, 0.25, 0.1044]], "relaxed_in": "r²SCAN+rVV10", "starting_structure": "a calculated one from the Materials Project"}, "notes_on_the_results": {"notes": ["Band gap by QSGW with the vertex: 4.78 eV, direct, at the zone-boundary point k = (0, 0, 0.5). Other k-points, in another valley or along a flat band, lie so near an edge in energy that whether the gap is direct is too close to tell. Taken at face value, the valence band is 0.01 eV lower at a point near k = (0.25, 0, 0) than at the zone-boundary point k = (0, 0, 0.5). Here k is in the reciprocal axes of the conventional cell.", "Between the two edge states HSE06 gives a gap of 3.46 eV, one step of GW from it gives 4.62, QSGW gives 5.07 and QSGW with the vertex gives 4.78.", "Spin–orbit coupling narrows r²SCAN's gap by 0.03 eV, which isn't included."], "on_the_method": {"uncertainty_of_the_calculation": {"band gap": "0.3 eV"}}}, "run_times": {"this_calculation": ["Our DFT code, G₀W₀@HSE06 quasiparticle energies with their ground state, 2 runs (20 atoms, 1,325 bands, 100 eV screening cutoff): 56 s (6 k-points) and 98 s (12 k-points) on 16 vCPUs (AMD EPYC).", "Our DFT code, G₀W₀@r²SCAN quasiparticle energies with their ground state, 2 runs (20 atoms, 2 k-points): 26 s (1,325 bands, 100 eV screening cutoff) and 42 s (1,434 bands, 105 eV screening cutoff) on 4 vCPUs (AMD EPYC).", "Our DFT code, G₀W₀@r²SCAN quasiparticle energies with their ground state (20 atoms, 2 k-points, 2,704 bands, 165 eV screening cutoff): 61 s on 16 vCPUs (AMD EPYC).", "Our DFT code, G₀W₀@r²SCAN quasiparticle energies with their ground state (20 atoms, 2 k-points, 5,227 bands, 260 eV screening cutoff): 90 s on 60 vCPUs (AMD EPYC).", "Our DFT code, r²SCAN+rVV10 single point with band energies, 2 runs (20 atoms, 16 k-points): 9 s (bands at 5 k-points) and 13 s (bands at 1 k-point) on 4 vCPUs (AMD EPYC).", "Our DFT code, r²SCAN single point, 2 runs (20 atoms): 16 s (16 k-points) and 35 s (72 k-points) on 4 vCPUs (AMD EPYC).", "Our DFT code, r²SCAN single point with band energies (20 atoms, 16 k-points, bands at 60 k-points): 21 s on 16 vCPUs (AMD EPYC).", "Our DFT code, r²SCAN single point with band energies, 3 runs (20 atoms, 16 k-points): from 8 s (bands at 2 k-points) to 25 s (bands at 17 k-points) on 4 vCPUs (AMD EPYC), summing to 53 s.", "Our DFT code, r²SCAN+SOC single point with band energies (20 atoms, 16 k-points, with a search for the band edges over many further k-points): 36 s on 16 vCPUs (AMD EPYC)."]}}